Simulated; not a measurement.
{"property": "core-level binding energies and their shifts (XPS)", "surface": "diamond(111), with one H on each top C atom", "species": "What this step leaves on the surface.", "step": "Ligand exchange on a hydrogen-ended face, on diamond(111), with one H on each top C atom: HfCl₄ binds at C–H and loses Cl as HCl", "equation": "C–H* + HfCl₄ → C–HfCl₃* + HCl", "notation": "A star marks what is bound to the surface.", "molecules": ["HfCl₄, hafnium tetrachloride", "HCl, hydrogen chloride"], "structure_from": "r²SCAN+rVV10 in our DFT code relaxed it, after a search with a learned potential. In that functional the step's energy is +2.44 eV, where a negative one is downhill. That doesn't show that the step occurs, and the product may have lower forms.", "series": ["Core levels after a step on several surfaces: HfCl₄ binds at X–H and loses Cl as HCl, changing the surface", "Core levels after a step on diamond(111), with one H on each top C atom: MCl₄ binds at C–H and loses Cl as HCl, changing the central atom M", "Core levels after a step on diamond(111), with one H on each top C atom: HfL₄ binds at C–H and loses L as HL, changing the ligand L"], "slab": "The slab was cut from the bulk crystal, with 3 bilayers and an H-capped back. The lowest bilayer and its H are held. Here its cell has 96 C, 31 H, Hf and 3 Cl in all, on 0.88 nm², which makes 1.14 of the added species per nm².", "definition": "A binding energy is the energy that takes one electron out of that atom's core shell, with the other electrons relaxed and the nuclei held, as in the main line of an X-ray photoelectron spectrum (XPS). It counts from the clean face's vacuum level, with the substrate's own lines held where they are on the clean face, as spectra are aligned in practice. A measured spectrum counts from the sample's Fermi level, and so lies several eV lower, so it's the distances between the lines here, the substrate's included, that compare with one. A shift is this line less the other, so that a positive one is a higher binding energy. Its initial-state part is the change in the depth of the shell's Kohn–Sham level without a hole, and its final-state part is the rest, which is negative where the hole is better screened. Satellites, multiplets and vibrations are left out.", "method": "Plane-wave PAW DFT in VASP 6.6.1, in r²SCAN, HSE06 and PBEsol, all on that one structure, with a cutoff of 450 eV, real-space projectors, Gaussian smearing of 0.05 eV, a shifted 2×2 mesh, and the Coulomb kernel cut off across the vacuum. The PAW files are C, H, Hf_sv_GW and Cl_GW. Each energy is the difference of two self-consistent total energies, with and without the hole (ΔSCF). The hole is spherical and has no spin, and the rest of the core is frozen. The runs have no spin. The electron leaves the slab. Our own classical correction turns the thin slab, with a hole in every cell, into a thick solid with one hole. It treats the hole as a charge in a layered dielectric (after Komsa and Pasquarello, Phys. Rev. Lett. 110, 095505, 2013), whose permittivity is the slab's own answer to a field in r²SCAN. With a hole the bands' fillings are held, with few or no empty bands, so VASP's warnings of too few bands and of their order are expected. The energy is minimised until a step gains under 3 meV, or for at most 16 steps (twice, if those still gain over 30), in PBEsol from the ground state's orbitals, and then in each other functional from the last one's. That aims at the state which grows out of the ground state, though where the hole pulls an empty level down, electrons can drift into it. HSE06 took one point of that mesh, plus r²SCAN's change from there to the whole mesh. Charges are Bader's, from critic2, and count the hole's own. They're only a rough guide to a shift, since a hole makes its atom's basin swell, and the border between two atoms of one element moves easily. So a species' gain of Bader electrons overstates what the hole draws from the slab, most of all where its atom is bonded to the surface. A bond here is a distance within about 0.4 Å of the sum of two covalent radii.", "scale": "The calculation gives only differences, so each functional is made to match one measured line of each element, which no shift depends on: Hf 4f7/2 at 14.2 eV from the Fermi level in hafnium (as given by the X-Ray Data Booklet), with HSE06 made to match r²SCAN on HfCl4 gas instead; Cl 2p3/2 at 207.39 eV in HCl gas (as given by Beach, 1985); C 1s at 290.84 eV in CH4 gas (as given by Wang and Chong, 2025). ", "known_errors": "Our lab check was on bare and ended faces of Si, Ge, diamond and SiC, small organic molecules on Si and Ge, and bare III–V faces. r²SCAN missed 31 measured shifts between two lines of one element in one sample by 0.12 eV on average, or 25% of their mean size (HSE06 by 0.12 eV and PBEsol by 0.14 eV), and by 0.6 at most, and had the right sign in 24 of the 25 of 0.2 eV or more. It missed 6 distances between lines of unlike elements by 0.17 eV on average, or 0.06% (HSE06 by 0.16 eV and PBEsol by 0.24 eV), and by 0.3 at most. In a change of those from one species or surface to another it missed by 0.23 eV, or 25% of the changes' mean size. That met our own marks. It had no case like this one, with such a species on this sort of substrate, so these values' errors may be larger. A transition metal's own line in a compound is less sure: r²SCAN missed 6 measured shifts of Ti, Cr, Fe and Co between gases by 0.45 eV on average, or 18% (HSE06 by 0.30 eV). The scale of Hf is set in a metallic crystal, and carries over to other materials less well. On such scales r²SCAN's binding energies of gases were off from measurements by -0.1 to +0.1 eV for Sn, -1.2 to -0.3 eV for Ti, -1.1 to -0.3 eV for Cr, +0.3 to +0.4 eV for Fe and +0.2 to +0.9 eV for Co (at most 0.3%), and no other element was tested. A distance between such a line and another element's has that error too, and shifts between like compounds should be surer. On the molecules by which we chose the PAW files, r²SCAN's shifts differed on average from those of all-electron PySCF, whose whole core relaxes, by 0.04 eV for Hf (2%; 3 molecules; 0.25 eV in the final-state part alone), 0.09 eV for Cl (3%; 7 molecules; 0.03 eV in the final-state part alone) and 0.05 eV for C (1%; 10 molecules; 0.03 eV in the final-state part alone). In tests on a few insulators and semiconductors, a line moved by 0.03 eV on average and 0.16 at most with the holes twice as far apart, at the same coverage (21 holes, in PBEsol); by 0.03 eV on average and 0.10 at most with a thicker slab (9 holes, in PBEsol); by 0.01 eV on average and 0.08 at most with a finer k-mesh (15 holes, in PBEsol); by 0.03 eV on average and 0.13 at most with a cutoff of 600 eV and exact projectors (9 holes, in r²SCAN). No shift of a surface species from a free molecule was checked against measurements, and such a one also has the error of the face's vacuum level. The lines are for this coverage, and include the field of the species in the other cells. In three PBEsol tests outside metals, a quarter of the coverage moved a line by 0.14 to 0.37 eV, or 14 to 27% of the species' change to the vacuum level. A line also depends on its structure: bonds 0.02 Å shorter moved one molecule's Hf 4f by 0.22 eV.", "substrate": {"about": "Its own lines are of a hole on one atom near the clean slab's middle, which is only 2 Å under its outermost atoms, moved by their initial-state shifts to the mean of that element's atoms there.", "binding_energy_eV": {"C 1s": {"r²SCAN": 288.2, "HSE06": 288.22, "PBEsol": 288.37}}, "electronic_permittivity_in_the_slab's_middle_in_r²SCAN": 6.3, "change_of_the_vacuum_level_from_the_clean_face's_in_r²SCAN_eV": 0.84}, "lines": [{"line": "Hf 4f7/2", "atom": "Hf1", "which_is": "Hf in Cl3Hf, bonded to 3 Cl, and to C of the surface", "atoms_like_it_with_itself": 1, "bond_lengths_ang": {"Cl": [2.32, 2.32, 2.32], "surface C": [2.31]}, "height_over_the_clean_face's_outermost_heavy_atom_ang": 2.4, "rerun": "So r²SCAN and HSE06 were run again from r²SCAN's own ground state, which stops sooner, with less of that transfer, and those are the values here. Where a transfer is real, the first value may be the better one. PBEsol's correction for the images takes the new dipole too. At first r²SCAN gave 21.32 eV.", "doubt": "Its energy was slow to settle, probably as electrons drifted into a level that the hole pulls down. So every functional's value may include some or all of that transfer, and a measured line may be split, or lie higher. ", "binding_energy_eV": {"r²SCAN": 21.52, "HSE06": 21.55, "PBEsol": 21.21}, "shifts": [{"from": "free HfCl4's Hf bonded to 4 Cl", "eV": {"r²SCAN": -2.75, "HSE06": -2.71, "PBEsol": -2.67}, "initial-state_part_in_r²SCAN_eV": -0.98, "final-state_part_in_r²SCAN_eV": -1.77}], "in_r²SCAN": {"bader_charge_without_and_with_the_hole_e": [2.26, 2.14], "species'_gain_of_bader_electrons_with_the_hole": 0.54, "correction_for_the_hole's_images_already_included_eV": 3.07}}, {"line": "Cl 2p3/2", "atom": "Cl2", "which_is": "Cl in Cl3Hf, bonded to Hf", "atoms_like_it_with_itself": 3, "bond_lengths_ang": {"Hf": [2.32]}, "height_over_the_clean_face's_outermost_heavy_atom_ang": 3.4, "binding_energy_eV": {"r²SCAN": 203.79, "HSE06": 203.82, "PBEsol": 203.85}, "shifts": [{"from": "free HfCl4's Cl bonded to Hf", "eV": {"r²SCAN": -2.34, "HSE06": -2.33, "PBEsol": -2.29}, "initial-state_part_in_r²SCAN_eV": -0.94, "final-state_part_in_r²SCAN_eV": -1.4}], "in_r²SCAN": {"bader_charge_without_and_with_the_hole_e": [-0.59, 0.09], "species'_gain_of_bader_electrons_with_the_hole": 0.24, "correction_for_the_hole's_images_already_included_eV": 3.3}}, {"line": "C 1s", "atom": "C3", "which_is": "surface C bonded to 3 C, and to Hf of the species", "atoms_like_it_with_itself": 1, "bond_lengths_ang": {"C": [1.55, 1.55, 1.55], "species Hf": [2.31]}, "height_over_the_clean_face's_outermost_heavy_atom_ang": 0.1, "binding_energy_eV": {"r²SCAN": 287.39, "HSE06": 287.48, "PBEsol": 287.61}, "shifts": [{"from": "the substrate's own line", "eV": {"r²SCAN": -0.81, "HSE06": -0.75, "PBEsol": -0.77}, "initial-state_part_in_r²SCAN_eV": -0.55, "final-state_part_in_r²SCAN_eV": -0.26}], "in_r²SCAN": {"bader_charge_without_and_with_the_hole_e": [-0.43, -1.13], "correction_for_the_hole's_images_already_included_eV": 2.86}}], "agreement_of_the_functionals": {"shifts_whose_sign_they_agree_on": 3, "shifts_whose_sign_they_disagree_on": 0, "their_mean_span": "0.06 eV, or 3% of the shifts' mean size"}, "clean_face's_top_atoms'_binding_energies_in_r²SCAN_eV": ["C bonded to H and 3 C, 0.0 Å deep: 288.34", "C bonded to 4 C, 0.5 Å deep: 288.39"], "structure": {"about": "In Å, with z along the outward normal. The atoms with lines are numbered, and the rest of the species and the slab's nearest atoms follow.", "cell_ang": [[10.062, 0.0, 0.0], [-5.031, 8.714, 0.0], [0.0, 0.0, 20.0]], "atoms": ["Hf1 0.00 0.00 0.00", "Cl2 -1.81 1.05 1.01", "C3 -0.01 0.01 -2.31", "Cl 1.81 1.05 1.01", "Cl 0.00 -2.09 1.02", "C -0.01 -1.44 -2.86", "C -1.26 0.74 -2.86", "C 1.25 0.74 -2.86", "C 2.52 0.01 -2.40", "C 1.25 2.20 -2.40", "C -1.27 -2.17 -2.40", "C -2.53 0.01 -2.40", "C 1.26 -2.17 -2.40", "C -1.26 2.20 -2.40", "C 1.25 0.74 -4.42", "C -0.01 -1.44 -4.42", "C -1.26 0.74 -4.42", "H 2.56 -0.01 -1.30", "H 1.26 2.24 -1.30", "H -2.57 -0.01 -1.30", "H 1.29 -2.19 -1.30", "H -1.27 2.24 -1.30", "H -1.30 -2.19 -1.30", "C -2.52 -1.44 -2.89", "C 2.51 -1.44 -2.89", "C -0.01 2.92 -2.89", "C -1.26 -0.71 -4.94", "C 1.25 -0.71 -4.94", "C -0.01 1.46 -4.94"]}, "run_times": ["the ground state of a slab in VASP, in PBEsol and then r²SCAN, with its answer to a field (131 atoms): 610 s on 16 vCPUs (Intel Xeon).", "the ground state of a slab in VASP, in PBEsol and then r²SCAN and then HSE06 (131 atoms): 944 s on 16 vCPUs (AMD EPYC).", "a core hole of a slab in VASP, in PBEsol and then r²SCAN, 3 runs (131 atoms): 339 to 477 s each on 16 vCPUs (AMD EPYC, Intel Xeon).", "a core hole of a slab in VASP, in PBEsol and then r²SCAN and then HSE06, 3 runs (131 atoms): 454 to 584 s each on 16 vCPUs (AMD EPYC, Intel Xeon).", "a core hole of a slab in VASP, in r²SCAN (131 atoms): 305 s on 16 vCPUs (Intel Xeon).", "a core hole of a slab in VASP, in r²SCAN and then HSE06 (131 atoms): 645 s on 16 vCPUs (Intel Xeon)."]}